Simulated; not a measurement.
{"material": "amorphous La₄₃Al₃₇Hf₂₀ oxide", "nominal_atomic_percent": {"Al": 14.23, "Hf": 7.69, "La": 16.54, "O": 61.54}, "how_its_cells_were_made": "The learned potential PET-MAD-S 1.6 cooled 6 melts of about 98 atoms (starting temperature 3600 to 4400 K) at 79 to 97 K/ps, with its pressure corrected to DFT's, to 45% of their starting temperature, and then to 300 K in a few ps. VASP, in r²SCAN+rVV10 without spin, then relaxed each glass's atoms and volume at 0 K. Springs kept the hot anions from pairing. So fast a quench leaves more disorder than a real glass has, and the composition may really crystallise or unmix.", "cell": "Number 1 of 6. One cell's values scatter about the glass's.", "atoms_in_the_cell": {"Al": 14, "Hf": 8, "La": 16, "O": 61}, "structure": {"method": "A learned potential's quench, last relaxed in r²SCAN+rVV10 by our DFT code.", "cubic_cell_side_angstrom": 11.25, "positions_angstrom": {"Al": [[6.27, 0.83, 0.52], [6.78, 9.1, 4.26], [2.33, 5.21, 1.58], [11.17, 1.6, 7.71], [2.55, 6.27, 5.58], [9.14, 11.12, 1.26], [9.93, 7.92, 8.24], [2.92, 7.47, 7.85], [2.99, 4.13, 4.11], [8.05, 5.25, 1.2], [0.26, 1.86, 1.19], [0.78, 9.84, 7.59], [1.14, 7.7, 2.8], [11.04, 8.11, 5.13]], "Hf": [[8.68, 2.62, 6.47], [5.37, 2.76, 8.96], [8.03, 5.37, 9.03], [9.52, 8.09, 2.29], [7.32, 1.05, 3.86], [8.42, 6.46, 5.35], [5.35, 6.54, 2.86], [4.06, 9.33, 1.34]], "La": [[7.28, 8.94, 10.88], [4.88, 5.84, 10.74], [3.95, 10.4, 9.11], [10.88, 4.23, 3.68], [7.72, 10.75, 7.24], [8.92, 2.22, 10.21], [5.7, 4.23, 5.77], [3.0, 1.6, 6.56], [11.21, 4.85, 7.27], [2.18, 2.86, 10.27], [10.96, 0.29, 4.44], [6.04, 7.73, 7.63], [3.37, 9.56, 4.86], [0.52, 9.72, 11.13], [3.39, 1.39, 2.69], [10.83, 5.58, 0.12]], "O": [[3.77, 1.43, 8.98], [1.45, 7.46, 4.74], [5.28, 8.29, 3.89], [11.07, 3.17, 0.09], [1.7, 4.64, 5.21], [7.87, 8.92, 2.92], [0.78, 2.97, 8.41], [6.38, 5.36, 1.56], [4.01, 2.8, 4.59], [3.88, 7.33, 6.33], [11.17, 9.01, 8.9], [10.51, 0.61, 0.47], [1.88, 5.13, 11.15], [1.88, 1.28, 0.8], [8.78, 0.78, 5.51], [0.07, 2.06, 2.9], [2.48, 3.72, 2.5], [9.92, 6.95, 4.04], [0.16, 7.82, 1.18], [6.91, 6.95, 9.75], [1.82, 6.23, 7.32], [4.11, 7.43, 9.1], [6.5, 2.01, 10.49], [6.12, 9.8, 8.76], [9.96, 6.35, 9.11], [2.11, 0.41, 4.53], [9.12, 3.79, 8.22], [2.76, 9.55, 11.06], [9.36, 4.55, 5.58], [4.19, 10.59, 2.85], [2.63, 8.52, 2.51], [8.69, 6.89, 0.93], [5.24, 10.68, 0.18], [10.21, 7.26, 6.56], [10.84, 2.32, 6.11], [1.01, 5.9, 2.51], [6.21, 4.58, 8.89], [3.96, 5.59, 4.36], [9.54, 1.11, 8.18], [5.51, 7.96, 1.1], [2.33, 9.09, 7.73], [6.15, 1.37, 2.21], [11.13, 9.03, 3.46], [7.54, 8.37, 5.7], [6.98, 2.09, 7.55], [7.32, 2.8, 4.86], [1.07, 0.3, 7.83], [6.83, 5.94, 4.27], [7.52, 5.95, 7.08], [9.42, 4.63, 2.07], [8.49, 8.86, 8.42], [4.27, 3.67, 10.42], [8.95, 0.43, 2.88], [11.24, 9.65, 6.05], [4.3, 3.42, 7.29], [7.86, 0.16, 0.18], [3.82, 6.03, 1.67], [4.11, 10.92, 6.63], [8.41, 4.51, 10.84], [9.47, 9.49, 0.81], [6.51, 10.76, 4.79]]}}, "density": {"method": "The volume that VASP's r²SCAN+rVV10 gave after the learned potential's quench.", "known_error": "It was 4% from the measured density (root mean square) in 45 oxide glasses and dense films.", "g_per_cm3": 5.84}, "thermal_conductivity": {"method": "Calculated by the harmonic theory of Allen and Feldman, in r²SCAN+rVV10 without spin, by our plane-wave PAW DFT code. That relaxed the cell's atoms again at its volume, to 0.003 eV/Å, and found its force constants by perturbation theory, at 500 eV and Γ. They were interpolated to 4×4×4 wavevectors, with the long-ranged forces of the Born charges. A mode's diffusivity sums its couplings to the others by the heat flux, and we gave that sum's delta function a Gaussian's standard deviation of 1.1 meV, which is four spacings of the lower half of the modes. The modes have Bose–Einstein statistics, and the structure is frozen at every temperature. Anharmonicity, the long free paths of sound waves, any electrons' heat and a film's interfaces are left out.", "known_error": "It usually reads low, and it failed its check on films. For about 55 bulk oxide glasses at room temperature, it gave a median 0.8 of the measured value, and 0.65 to 1.1 for eight in ten. About a quarter of those were measured as diffusivities, which we multiplied by our own heat capacities. For 19 oxide and nitride films the median was 0.8 too, but that range was 0.5 to 1.6, and it predicted the changes between one laboratory's films no better than assuming none. In–Zn and In–Ga–Zn oxides read 0.45 to 0.75, and no oxide of Hf or Zr could be checked. Other temperatures are nearly unchecked, and the cold values can be much lower still, as Si₃N₄'s was at 100 K.", "at_300_k_w_per_m_k": 0.736, "along_x_y_and_z_at_300_k_w_per_m_k": [0.76, 0.733, 0.715], "by_temperature_w_per_m_k": {"100 K": 0.38, "150 K": 0.518, "200 K": 0.618, "250 K": 0.687, "300 K": 0.736, "400 K": 0.797, "500 K": 0.831, "600 K": 0.851}}, "dielectric_response": {"method": "Perturbation theory in r²SCAN+rVV10 by our DFT code, on a shifted 2×2×2 mesh, with the ions' part from the harmonic modes at Γ. One soft mode can dominate that part in a cell.", "known_error": "These weren't themselves checked against measurements. In 356 oxide cells both constants were a median 2% above those of a method in VASP, whose static constant erred by about 25% against measured oxides. That one was 1.6 to 1.8 times too high for five of nine films with much La or Zr, and only 0.4 to 0.6 of the four highest measured constants, those of Nb₂O₅, SrTa₂O₆, LaLuO₃ and a bismuth borate.", "electronic_dielectric_constant": 3.65, "static_dielectric_constant": 18.3, "mean_born_charges_e": {"Al": 2.7, "Hf": 4.67, "La": 4.03, "O": -2.29}}, "run_times": ["r²SCAN+rVV10 relaxation, perturbation theory with a field and Allen–Feldman sums in our DFT code (99 atoms): 604 s on 16 vCPUs (AMD EPYC)."]}